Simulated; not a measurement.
{"title": "Diffusion of Na through NiSi, by Si vacancies", "series": ["Guests in NiSi, on the Si site", "Na in silicides, on a non-metal's site"], "method": "Plane-wave PAW DFT in our DFT code, in a neutral periodic cell of the ideal crystal, of fixed size, at 0 K, with no zero-point energy or spin–orbit coupling. The learned potential PET-MAD-S 1.6 proposed starting structures, and gives none of the values. r²SCAN relaxed them with quicker settings: a 2×2×2 k-mesh, a smearing of 0.2 eV, coarser grids, larger cores for a host's late metals, and plane waves that fade out around 390 eV. r²SCAN's energies are single points at those structures, on a 6×6×6 mesh (interpolated from a coarser one) with that cutoff at 510 eV and a search for lower electronic and magnetic states, and are extrapolated from a smearing of 0.1 eV to none. PBEsol, RPBE and optB86b-vdW gave single points on the coarse mesh, with spin only where r²SCAN has moments and with those structures stretched to each one's own lattice, and take r²SCAN's correction for the mesh.", "search": "The potential found 21 forms and tried 104 paths between them. r²SCAN then made 16 relaxations, screened the saddles that could matter by single points, and made 16 climbing-image elastic bands, from bent starts. No saddle's vibrations were calculated. The search allows one vacancy, within 4.8 Å of the guest, and at most one host atom on a wrong site, so it leaves out clusters of vacancies. This is diffusion through the perfect lattice, while in a real film grain boundaries are often much faster.", "definitions": "The migration barrier is the highest saddle of the lowest path found on which the guest can travel without end, over the defect's lowest form. The pair has to travel as a whole, so the vacancy must also get round the guest, or leave it and come back. A binding energy is positive where the two attract. The activation energies are the highest saddle over the lone guest on its site, with and without the cost of making the vacancy, and hold at low temperature while few guests are paired. But where a vacancy costs less than the binding energy, most guests on these sites are paired in equilibrium, so the one with equilibrium vacancies counts from the pair, and equals the migration barrier. Clusters aren't allowed for. A guest that prefers another sort of site has to pay that difference too. A removed host atom goes to a reservoir at either of two limits. Each is where the host meets that pure element (face-centred cubic Ni; diamond-cubic Si) or, if that comes first, where the other element's vacancies cost nothing. Each method has its own limits, which are named as in r²SCAN. These are outer bounds, which ignore antisites, the host's other compounds and any that the guest would form. A relaxation volume is by how much the defect would swell the crystal at a fixed shape (which the bulk modulus also assumes), and directions are on the conventional cell's three axes.", "known_errors": "Against measurements, the main method's activation energies with equilibrium vacancies, taken at a pure element's chemical potential or midway between the two and not at these records' narrower limits, were 51% off on average (2.25 eV, and at worst 101% too high, for Mo in MoSi₂) for 10 cases in TiC, ZrC, NbC, NiAl, MoSi₂, TiSi₂, CoSi₂ and TiN, and 9 were too high. That misses our mark for the values. The other functionals erred alike. The cell's size and the search's limits explain a part. The rest, which wasn't tested, is probably that real samples are off stoichiometry, and diffuse by clusters of defects or along boundaries. So diffusion in a real film may be many decades faster. The barrier wasn't checked apart from the other terms. In tests, a final mesh 1.6 times as dense moved 9 barriers by 0.01 eV on average (0.4% of their size, and 0.03 eV at most), and 21 vacancies' formation energies by 0.03 eV on average (1.4% of their size, and 0.13 eV at most). Cells of twice the size moved 14 barriers by 0.09 eV on average (3.0% of their size, and 0.39 eV at most), and 12 vacancies' formation energies by 0.07 eV on average (2.3% of their size, and 0.29 eV at most). VASP in our DFT code's place moved 7 barriers by 0.01 eV on average (0.3% of their size, and 0.02 eV at most), and 4 vacancies' formation energies by 0.01 eV on average (0.3% of their size, and 0.02 eV at most). The search can miss a lower path or form. Of 53 routes that a test searched again, twice as hard and with other potentials, 4 ended with a saddle or a resting form over 0.1 eV lower, and 2 with one that much higher, by up to 23% of the barrier. Binding energies are less sure in proportion. The denser mesh moved 7 of them by 0.03 eV on average (9% of their size, and 0.06 eV at most), and the larger cells moved 10 by 0.04 eV (10%, and 0.14 eV at most).", "host": {"name": "NiSi", "structure": "MnP type", "space_group": "Pnma (62)", "r²SCAN lattice constants, Å": [5.113, 3.343, 5.57], "r²SCAN bulk modulus, GPa": 182, "supercell": "96 sites, at least 11.14 Å from their images", "formation energy, eV per atom": {"r²SCAN": -0.47, "PBEsol": -0.59, "RPBE": -0.46, "optB86b-vdW": -0.49}, "r²SCAN mean Bader charges, e": {"Ni": -0.53, "Si": 0.53}, "r²SCAN chemical potentials, in eV from the pure elements'": {"Ni-rich": {"Ni": 0.0, "Si": -0.95}, "Si-rich": {"Ni": -0.95, "Si": 0.0}}}, "values": {"migration barrier, eV": {"r²SCAN": 1.5, "PBEsol": 1.58, "RPBE": 1.34, "optB86b-vdW": 1.47}, "vacancy's formation energy, eV": {"against pure Si": {"r²SCAN": 1.65, "PBEsol": 2.08, "RPBE": 1.49, "optB86b-vdW": 1.74}, "Ni-rich": {"r²SCAN": 0.7, "PBEsol": 0.9, "RPBE": 0.56, "optB86b-vdW": 0.76}, "Si-rich": {"r²SCAN": 1.65, "PBEsol": 2.08, "RPBE": 1.49, "optB86b-vdW": 1.74}}, "activation energy with equilibrium vacancies, eV": {"Ni-rich": {"r²SCAN": 2.17, "PBEsol": 2.39, "RPBE": 1.89, "optB86b-vdW": 2.18}, "Si-rich": {"r²SCAN": 3.12, "PBEsol": 3.57, "RPBE": 2.82, "optB86b-vdW": 3.17}}, "binding energy of the lowest pair, eV": {"r²SCAN": 0.03, "PBEsol": 0.1, "RPBE": 0.01, "optB86b-vdW": 0.05}, "activation energy at a fixed concentration of vacancies, eV": {"r²SCAN": 1.47, "PBEsol": 1.48, "RPBE": 1.33, "optB86b-vdW": 1.43}, "r²SCAN binding energy of a pair 4.6 Å apart, eV": 0.03, "the path's highest hop that moves the guest": {"note": "Only converged hops that the travel needs count here, and not any that merely lead to its start, so the printed path can have a higher one.", "in which": "the guest moves 1.94 Å", "its top over the lowest pair, eV": {"r²SCAN": 0.21, "PBEsol": 0.23, "RPBE": 0.13, "optB86b-vdW": 0.26}}, "directions": "That barrier is for travel along [0 1 0] or any equivalent. A vacancy that goes further than 4.8 Å from the guest wasn't tried, and might open more directions at that barrier.", "migration barrier in all three dimensions (an upper bound), eV": {"r²SCAN": 1.71, "PBEsol": 1.85, "RPBE": 1.59, "optB86b-vdW": 1.72}, "agreement": "r²SCAN, PBEsol, RPBE and optB86b-vdW put the migration barrier from 1.34 to 1.58 eV, a spread of 16% of r²SCAN's value."}, "rates": {"about": "Each is log₁₀ of a rate in s⁻¹, as ν exp(−E/kT) with that functional's energy. ν is 4.4 THz, the frequency in a sine-shaped well of the limiting hop's r²SCAN height, length and mass. That leaves out the entropy and the number of equivalent hops, which can add two or more decades, and an error of 0.1 eV is 0.75 decades at 400 °C.", "one pair's passages over the highest saddle": {"100 °C": {"r²SCAN": -7.6, "PBEsol": -8.7, "RPBE": -5.4, "optB86b-vdW": -7.3}, "400 °C": {"r²SCAN": 1.4, "PBEsol": 0.8, "RPBE": 2.6, "optB86b-vdW": 1.6}, "800 °C": {"r²SCAN": 5.6, "PBEsol": 5.2, "RPBE": 6.4, "optB86b-vdW": 5.7}}}, "the lowest form, in r²SCAN": {"form": "The guest is on a site of Si, 0.34 Å from its centre. Empty site: Si (4.4 Å from the guest).", "guest's nearest atoms' distances, Å": {"Ni": [2.48, 2.51, 2.59, 2.61, 2.61, 2.69, 3.16], "Si": [2.72, 2.82, 2.93, 2.93, 2.94, 3.12, 3.13]}, "guest's Bader charge, e": 0.76, "guest's Bader volume, Å³": 6.7, "guest's moment, μB": 0.0, "relaxation volume, Å³": -1.2, "atoms around the guest (x y z from it, Å)": "Ni 1.03 2.01 -1.04; Ni -1.79 -1.73 -0.29; Ni 1.31 -1.90 -1.19; Ni -1.71 1.95 -0.30; Ni -1.79 0.12 1.89; Ni 0.91 0.10 2.54; Si 1.86 -1.59 1.19; Si 1.77 1.82 1.23; Si 2.50 0.12 -1.51; Si -2.55 0.11 -1.44; Si -0.67 -1.62 -2.36; Si 0.01 -3.11 0.23; Si -0.73 1.83 -2.44; Ni 0.85 0.13 -3.04; Si -0.03 3.45 0.33; Si -0.71 -1.51 3.07"}, "the highest saddle, in r²SCAN": {"on a hop in which": "an atom of Si moves 3.15 Å", "that atom's nearest atoms' distances, Å": {"Ni": [2.16, 2.16, 2.21, 2.31, 2.77], "Si": [2.28], "Na": [2.65]}, "guest's nearest atoms' distances, Å": {"Ni": [2.38, 2.48, 2.51, 2.58, 2.59, 2.7], "Si": [2.65, 2.71, 2.91, 2.96, 3.03, 3.05]}, "guest's Bader charge, e": 0.75, "guest's Bader volume, Å³": 6.5, "guest's moment, μB": 0.0, "relaxation volume, Å³": 4.2, "atoms around the guest (x y z from it, Å)": "Ni 1.13 1.78 -1.09; Ni -1.67 1.80 -0.37; Ni 1.05 -2.05 -0.99; Ni -1.69 -0.40 1.92; Ni -1.73 -1.90 -0.33; Si -0.10 -2.46 0.97; Ni 0.97 -0.14 2.52; Si 1.86 1.55 1.22; Si -2.51 -0.07 -1.48; Si 2.52 -0.16 -1.53; Si -0.66 1.61 -2.48; Si 2.05 -1.80 1.37; Si -0.68 -1.84 -2.45; Ni 0.89 -0.12 -3.07; Si 0.05 3.19 0.31; Si -0.68 1.40 3.00"}, "path": {"about": "Energies here are r²SCAN's with the quicker settings, over form A, which is the lowest with the final ones. These hops can be repeated without end, and each round advances the guest by 1.67 Å along [0 1 0] on average.", "forms": {"A": {"energy, eV": 0.0, "form": "The guest is on a site of Si, 0.34 Å from its centre. Empty site: Si (4.4 Å from the guest)."}, "B": {"energy, eV": 0.36, "form": "The guest lies off the sites, 1.02 Å from the nearest. Empty or shared sites: Si (1.0 Å from the guest), Ni (1.5 Å from the guest), Si (1.8 Å from the guest), Si (3.7 Å from the guest). An atom of Si (3.0 Å from the guest) lies off the sites, 2.18 Å from an atom of Ni. An atom of Ni (3.0 Å from the guest) lies off the sites, 2.16 Å from an atom of Si."}, "C": {"energy, eV": 0.09, "form": "The guest is on a site of Si, 0.39 Å from its centre. Empty site: Si (2.3 Å from the guest)."}, "D": {"energy, eV": 0.53, "form": "The guest is on a site of Si, 0.23 Å from its centre. Empty site: Si (3.4 Å from the guest)."}, "E": {"energy, eV": 0.38, "form": "The guest is on a site of Si, 0.21 Å from its centre. Empty site: Si (3.5 Å from the guest)."}, "F": {"energy, eV": 0.3, "form": "The guest is on a site of Si, 0.22 Å from its centre. Empty site: Si (4.7 Å from the guest)."}}, "hops": [{"from": "A", "to": "B", "in which": "an atom of Si moves 2.34 Å and an atom of Ni moves 1.34 Å", "top, eV": 1.08}, {"from": "B", "to": "C", "in which": "an atom of Ni moves 1.57 Å, the guest moves 1.47 Å and an atom of Si moves 1.02 Å", "top, eV": 0.6}, {"from": "C", "to": "D", "in which": "an atom of Si moves 2.38 Å", "top, eV": 1.19}, {"from": "D", "to": "E", "in which": "an atom of Si moves 3.15 Å", "top, eV": 1.5}, {"from": "E", "to": "F", "in which": "an atom of Si moves 2.52 Å", "top, eV": 1.39}, {"from": "F", "to": "E", "in which": "an atom of Si moves 2.52 Å", "top, eV": 1.39}, {"from": "E", "to": "D", "in which": "an atom of Si moves 3.15 Å", "top, eV": 1.5}, {"from": "D", "to": "C", "in which": "an atom of Si moves 2.38 Å", "top, eV": 1.19}, {"from": "C", "to": "C", "in which": "the guest moves 1.94 Å", "top, eV": 0.22}, {"from": "C", "to": "B", "in which": "an atom of Ni moves 1.57 Å, the guest moves 1.47 Å and an atom of Si moves 1.02 Å", "top, eV": 0.6}, {"from": "B", "to": "A", "in which": "an atom of Si moves 2.34 Å and an atom of Ni moves 1.34 Å", "top, eV": 1.08}]}, "run_times": ["r²SCAN relaxation of the perfect supercell, in our DFT code (96 atoms): 26 s on 16 vCPUs (AMD EPYC).", "r²SCAN single points at the full cutoff, on the fine mesh with a search for lower electronic states, and on the coarse mesh, in our DFT code, 11 runs (95 to 96 atoms): 688 to 3,457 s each on 16 vCPUs (AMD EPYC, Intel Xeon).", "single points in PBEsol, RPBE, optB86b-vdW, in our DFT code, 4 runs (95 to 96 atoms): 66 to 2,114 s each on 8 vCPUs (AMD EPYC, Intel Xeon).", "relaxations of a reference crystal or molecule in each functional, in our DFT code, 8 runs (1 to 8 atoms): 6 to 66 s each on 8 vCPUs (AMD EPYC).", "a search for forms and paths with the learned potential PET-MAD-S 1.6, which only proposes structures (95 atoms): 918 s on 8 vCPUs (AMD EPYC).", "a stretch of the search for the lowest path, which is many r²SCAN relaxations and elastic bands, in our DFT code, 3 runs (95 atoms): 14 to 2,897 s each on 16 vCPUs (AMD EPYC, Intel Xeon).", "a search for single sites' forms with the learned potential PET-MAD-S 1.6, which only proposes structures, 2 runs (95 to 96 atoms): 47 to 268 s each on 4 vCPUs (AMD EPYC, Intel Xeon).", "r²SCAN relaxations of one site, in our DFT code, 2 runs (95 to 96 atoms): 41 to 129 s each on 8 vCPUs (AMD EPYC)."]}